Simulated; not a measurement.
{"formula": "Bi4Ti3O12", "space_group": "Aea2", "property": "piezoelectric response", "method": {"name": "r²SCAN, from the Berry phases and stresses of strained cells, the Born charges and the vibrations at Γ, at 0 K", "program": "dft", "known_error": "In our tests of r²SCAN on three crystals like wurtzite, d₃₃ was 2 to 20% from the measured one, and a soft crystal's coefficients, or those whose electrons' and atoms' parts largely cancel, can be much further off."}, "notes": ["The values leave out spin–orbit coupling.", "The remaining notes are on the crystal's structure and ground state.", "With spin–orbit coupling a gap in r²SCAN is usually too narrow, so it needn't be nearer the real one than the gap without."], "caution": "The crystal's structure or ground state is in some doubt; see the notes after the results.", "values": {"largest_longitudinal_e_C_per_m2": null, "largest_longitudinal_d_pC_per_N": null, "largest_shear_d_pC_per_N": null, "size_of_hydrostatic_d_pC_per_N": null, "largest_longitudinal_g_mV_m_per_N": null, "largest_thickness_coupling_k2_percent": null, "largest_shear_thickness_coupling_k2_percent": null, "largest_clamped_film_e31f_C_per_m2": null, "largest_harvesting_figure_GPa": null, "e_C_per_m2": null, "d_pC_per_N": null}, "structure": {"cell": {"a": 5.425, "b": 33.003, "c": 5.478}, "sites": [["Bi", "8b", 0.0006, 0.0662, 0], ["Bi", "8b", 0.023, 0.2114, 0.0219], ["Ti", "4a", 0, 0, 0.4551], ["Ti", "8b", 0.002, 0.3723, 0.9498], ["O", "8b", 0.0578, 0.1801, 0.4408], ["O", "8b", 0.0701, 0.4416, 0.9042], ["O", "8b", 0.2059, 0.3766, 0.6389], ["O", "8b", 0.2272, 0.11, 0.7009], ["O", "8b", 0.2387, 0.2501, 0.7443], ["O", "8b", 0.2454, 0.0092, 0.1687]], "relaxed_in": "r²SCAN", "starting_structure": "a calculated one from the Materials Project"}, "ground_state": {"method": "r²SCAN", "program": "dft", "energy_above_hull_meV_per_atom": 0, "magnetic_order": "none"}, "notes_on_the_results": {"notes": ["No reliable coefficients were found. A vibration at Γ is imaginary, at 54i cm⁻¹, so in r²SCAN the crystal would distort, unless zero-point motion or heat holds it. The response to a strain is given only at a minimum. That vibration's kinetic energy is 96% O. Moving the atoms along the vibration at 54i cm⁻¹ would lower the space group to Pc.", "The remaining notes are on the crystal's structure and ground state.", "The ground state's band edges weren't searched for again with spin–orbit coupling, so its gap with that may be too wide.", "Without spin–orbit coupling, a wide gap in r²SCAN of an oxide of Bi is typically within about 10% of the measured edge of absorption."]}, "run_times": {"this_property": ["r²SCAN DFPT Γ-point phonons, permittivity and Born charges with their ground state (38 atoms, 30 k-points, further k-points of its own for the field's response): 5.8 min on 16 vCPUs (AMD EPYC)."]}}